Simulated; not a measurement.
{"formula": "Cs3AlTe3", "space_group": "P2_1/c", "property": "effective masses", "method": {"name": "r²SCAN+rVV10 without spin–orbit coupling or phonons, as the bare bands' conductivity masses, averaged over each edge's carriers at 300 K", "program": "The DFT code and BoltzTraP2 26.3.1", "known_error": "We have no test on bands as narrow as its holes', whose masses depend strongly on the functional, and whose real carriers often hop as small polarons, while in our tests the electrons' masses of 12 semiconductors were 8% off HSE06's."}, "notes": ["A carrier's mass is the harmonic mean over directions.", "The distance to the next band is the least at one k-point, among the states within 0.1 eV of the edge.", "Spin–orbit coupling on its heavy atoms can change the masses markedly.", "Spin–orbit coupling splits a degenerate valence top, and can make the holes' density-of-states mass lighter.", "Coordinates of k are in the reciprocal axes of the conventional cell.", "The remaining notes are on the crystal's structure and ground state.", "The gap in r²SCAN+rVV10 is typically 20 to 30% too narrow, by our tests.", "With spin–orbit coupling a gap in r²SCAN+rVV10 is usually too narrow, so it needn't be nearer the real one than the gap without."], "caution": "The crystal's structure or ground state is in some doubt; see the notes after the results.", "structure": {"cell": {"a": 9.04, "b": 14.28, "c": 11.875, "beta": 125.96}, "sites": [["Cs", "4e", 0.1239, 0.1232, 0.4896], ["Cs", "4e", 0.1445, 0.0825, 0.8861], ["Cs", "4e", 0.3795, 0.6853, 0.5879], ["Al", "4e", 0.4304, 0.0602, 0.3401], ["Te", "4e", 0.1405, 0.1659, 0.1925], ["Te", "4e", 0.3595, 0.6099, 0.8887], ["Te", "4e", 0.3865, 0.5634, 0.2656]], "relaxed_in": "r²SCAN+rVV10", "starting_structure": "a measured one from the Crystallography Open Database"}, "values": {"electron_mass_mₑ": 0.95, "electron_masses_by_direction_mₑ": {"at 13° from the normal to the ab plane": 0.64, "along b": 0.77, "at 13° from a": 3.4}, "electron_density_of_states_mass_mₑ": 1.2, "effective_density_of_conduction_states_at_300_K_per_cm3": 3.2e+19, "conduction_bottom_at": "Γ", "distance_to_the_next_conduction_band_eV": 0.09, "hole_mass_mₑ": 6.4, "hole_masses_by_direction_mₑ": {"at 3° from c": 3.3, "along b": 12, "at 3° from the normal to the bc plane": 12}, "hole_density_of_states_mass_mₑ": 8.7, "effective_density_of_valence_states_at_300_K_per_cm3": 6.4e+20, "valence_top_at": "zone-boundary point k = (0, 0, 0.5)", "distance_to_the_next_valence_band_eV": 0.0}, "ground_state": {"method": "r²SCAN+rVV10", "program": "dft", "energy_above_hull_meV_per_atom": 0, "magnetic_order": "none"}, "notes_on_the_results": {"notes": ["Two bands meet at the valence top, to within 5 meV.", "The remaining notes are on the crystal's structure and ground state.", "The ground state's band edges weren't searched for again with spin–orbit coupling, so its gap with that may be too wide."]}, "run_times": {"this_property": ["r²SCAN+rVV10 single point with band energies, 7 runs (28 atoms, 8 k-points): from 11 s (bands at 2 k-points) to 2.5 min (bands at 320 k-points) on 16 vCPUs (AMD EPYC), summing to 8.9 min.", "BoltzTraP2, band interpolation and Boltzmann transport (28 atoms, 16 bands, 401 irreducible k-points): 12 s on 4 vCPUs (AMD EPYC).", "Together these used 2.4 vCPU-hours."]}}